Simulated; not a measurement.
{"formula": "Cs3TlMn2Br9", "space_group": "P-3m1", "property": "orbital make-up of the electronic states", "method": {"name": "r²SCAN+U+rVV10 (U = 1.7 eV on Mn), with Löwdin's projections of the states", "program": "our DFT code", "known_error": "In our tests on eleven compounds of Cr to Ni, VASP's U, which acts on other orbitals than our DFT code's, gave the d states 1 to 9 points more of the valence edge, in one made the lowest empty state another band's, and moved the d states' centre up by up to 0.4 eV and the anion's p down by up to 0.6 in the five where those were compared, while another choice of orbitals often changes a share by 10 to 60% of itself."}, "notes": ["Our DFT code projects the states on free atoms' orbitals, made orthogonal by Löwdin's method, and our own script averages over energy, so counts and shares are approximate.", "A shell's centre is the mean energy of the middle 80% of its filled states, over all its element's atoms, and its marks are the means around their 10% and 90% points. Its count includes its share of the bonds, so a formally empty shell has one too.", "Energies are from the Fermi level, and states are counted down to −12 eV, or −17 for Cs 5p, Tl 6s, Tl 6p and Br 4p. A shell may have gaps between its marks, so its centre is a mean and needn't be a level. Weight in a distant band can pull a mark far out, and the centre too.", "The U lowers the filled states of the shell that it acts on and raises the empty ones, so these figures depend on its size.", "Densities of states are of both spins, and are converged to about 5%, except beside narrow peaks and in dips. Those at the Fermi level are averaged over about 0.1 eV, so beside a steep edge they take in its tail.", "The empty d shell of Cs isn't projected on, though those of Ca, Sr and Ba are. So the other atoms' figures take in part of that weight, and can read up to about a fifth higher than they would beside one of those three.", "The rest of the states lies in shells that aren't named, such as most elements' outer s, or in no orbital, as between the atoms. Most metals' empty p shells aren't projected on, so their neighbours' counts and shares take in part of that weight.", "These states are calculated without spin–orbit coupling, which would split Br 4p, Cs 5p and Tl 6p.", "The remaining notes are on the crystal's structure and ground state.", "r²SCAN+U+rVV10 can choose the wrong magnetic order, or give one to a crystal that really has none."], "caution": "The crystal's structure or ground state is in some doubt; see the notes after the results.", "structure": {"cell": {"a": 7.76, "c": 9.546}, "sites": [["Cs", "1a", 0, 0, 0], ["Cs", "2d", "1/3", "2/3", 0.3338], ["Tl", "1b", 0, 0, 0.5], ["Mn", "2d", "1/3", "2/3", 0.8434], ["Br", "3e", 0.5, 0, 0], ["Br", "6i", 0.1752, 0.8248, 0.6802]], "relaxed_in": "r²SCAN+U+rVV10 (U = 1.7 eV on Mn)", "starting_structure": "a calculated one from the Alexandria database"}, "values": {"filled_shells": {"Cs 5p": {"electrons_per_atom": 6.0, "centre_eV": -7.35, "lower_mark_eV": -7.4, "upper_mark_eV": -7.3}, "Tl 6s": {"electrons_per_atom": 1.6, "centre_eV": -4.43, "lower_mark_eV": -7.2, "upper_mark_eV": -0.1}, "Tl 6p": {"electrons_per_atom": 1.2, "centre_eV": null, "lower_mark_eV": null, "upper_mark_eV": -1.6}, "Mn 3d": {"electrons_per_atom": 5.2, "centre_eV": -3.69, "lower_mark_eV": -4.5, "upper_mark_eV": -1.5}, "Br 4p": {"electrons_per_atom": 5.6, "centre_eV": -2.06, "lower_mark_eV": -4.0, "upper_mark_eV": -1.0}}, "states_at_the_fermi_level_per_eV_per_atom": 0.15, "mean_states_per_eV_per_atom_in_ranges_from_the_fermi_level": {"−1.5 to 0 eV": 0.78, "−0.3 to 0 eV": 0.18, "0 to 0.3 eV": 0.048, "0 to 1.5 eV": 0.045}, "shares_at_the_fermi_level_percent": {"Br 4p": 51, "Tl 6s": 36, "Mn 3d": 8, "the rest": 5}, "states_at_the_fermi_level_per_eV_per_atom_of_its_element": {"Tl 6s": 0.82, "Tl 6p": 0.003, "Mn 3d": 0.092, "Br 4p": 0.13}}, "ground_state": {"method": "r²SCAN+U+rVV10", "program": "our DFT code", "energy_above_hull_meV_per_atom": 36, "magnetic_order": "antiferromagnetic"}, "notes_on_the_results": {"notes": ["Part of Tl 6p lies far down, among the s bands, which pull its lower mark down to −14.4 eV, and can pull its centre too, which comes out at −6.22 eV, so neither is given as a value.", "Within 1.5 eV of the Fermi level the density of states, per eV and atom and averaged over about 0.1 eV, is highest (1.99) at −1.30 eV. It stays above half of that from −2.58 to −0.88 eV, which reaches beyond those 1.5 eV. Within 1.5 eV of the Fermi level it is lowest (0.000) at the upper end of that range.", "The remaining notes are on the crystal's structure and ground state.", "The electrons with a U may settle in several states, and this is the lowest that a search found in this cell.", "The ground state's Fermi level lies about 1.0 eV below a gap of about 2.4 eV, with 2 holes between them for every 30 atoms.", "The crystal comes out as a metal with its U, which suits insulators: a U favours moments, and an order of charges or orbitals that would open a gap can be missed."]}, "run_times": {"this_property": ["Our DFT code, r²SCAN+U+rVV10 single point with density of states (30 atoms, 108 k-points, 400-point k-mesh for the density of states, spin-polarised): 1.8 min on 16 vCPUs (AMD EPYC)."]}}